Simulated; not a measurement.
{"formula": "Ca2FeWO6", "space_group": "P-1", "property": "orbital make-up of the electronic states", "method": {"name": "r²SCAN+U (U = 2.5 eV on Fe and 3 eV on W), with Löwdin's projections of the states", "program": "our DFT code", "known_error": "In our tests on eleven compounds of Cr to Ni, VASP's U, which acts on other orbitals than our DFT code's, gave the d states 1 to 9 points more of the valence edge, in one made the lowest empty state another band's, and moved the d states' centre up by up to 0.4 eV and the anion's p down by up to 0.6 in the five where those were compared, while another choice of orbitals often changes a share by 10 to 60% of itself."}, "notes": ["Our DFT code projects the states on free atoms' orbitals, made orthogonal by Löwdin's method, and our own script averages over energy, so counts and shares are approximate.", "A shell's centre is the mean energy of the middle 80% of its filled states, over all its element's atoms, and its marks are the means around their 10% and 90% points. Its count includes its share of the bonds, so a formally empty shell has one too.", "What a shell has below the lowest energy that is counted, as in the 2s bands of N, O and F, is left out, so its count can be short.", "Energies are from the valence-band top, and states are counted down to −12 eV. A shell may have gaps between its marks, so its centre is a mean and needn't be a level. Weight in a distant band can pull a mark far out, and the centre too.", "The U lowers the filled states of the shell that it acts on and raises the empty ones, so these figures depend on its size.", "The shares of the highest filled and the lowest empty state are means over any states that are degenerate with them. Those within 0.3 eV can differ, since a flatter band nearby can outweigh that state.", "The rest of the states lies in shells that aren't named, such as most elements' outer s, or in no orbital, as between the atoms. Most metals' empty p shells aren't projected on, so their neighbours' counts and shares take in part of that weight.", "The empty d shell of Ca is projected on for the shares, and not for the counts.", "The d shell of Ca is wide enough to take in part of the neighbours' states, so its weight in the filled states can be too high.", "These states are calculated without spin–orbit coupling, which would split W 5d.", "The remaining notes are on the crystal's structure and ground state.", "In our tests on oxides, the gap in r²SCAN with a U missed measured ones by 0.5 eV on average, and was about as often too wide as too narrow.", "r²SCAN+U can choose the wrong magnetic order, or give one to a crystal that really has none."], "caution": "The crystal's structure or ground state is in some doubt; see the notes after the results.", "values": {"filled_shells": {"Fe 3d": {"electrons_per_atom": 6.1, "centre_eV": -3.52, "lower_mark_eV": -6.4, "upper_mark_eV": -0.4}, "W 5d": {"electrons_per_atom": 3.0, "centre_eV": -6.16, "lower_mark_eV": -7.1, "upper_mark_eV": -4.3}, "O 2p": {"electrons_per_atom": 5.1, "centre_eV": -4.19, "lower_mark_eV": -6.7, "upper_mark_eV": -2.4}}, "shares_within_0.3_eV_of_the_valence_band_top_percent": {"Fe 3d": 84, "O 2p": 12, "W 5d": 3, "Ca 3d": 1, "the rest": 1}, "shares_within_0.3_eV_of_the_conduction_band_bottom_percent": {"W 5d": 58, "O 2p": 20, "Fe 3d": 12, "Ca 3d": 5, "the rest": 6}, "shares_of_the_highest_filled_state_percent": {"Fe 3d": 82, "O 2p": 15, "W 5d": 1, "the rest": 1}, "shares_of_the_lowest_empty_state_percent": {"W 5d": 56, "O 2p": 18, "Fe 3d": 15, "Ca 3d": 5, "the rest": 6}}, "structure": {"cell": {"a": 5.491, "b": 5.453, "c": 5.533, "alpha": 119.15, "beta": 91.33, "gamma": 118.81}, "sites": [["Ca", "2i", 0.2521, 0.5001, 0.7314], ["Fe", "1a", 0, 0, 0], ["W", "1f", 0.5, 0, 0.5], ["O", "2i", 0.1971, 0.8873, 0.6701], ["O", "2i", 0.2727, 0.5373, 0.1648], ["O", "2i", 0.3178, 0.1176, 0.3125]], "relaxed_in": "r²SCAN+U (U = 2.5 eV on Fe and 3 eV on W)", "starting_structure": "a calculated one from the Alexandria database"}, "ground_state": {"method": "r²SCAN+U", "program": "our DFT code", "energy_above_hull_meV_per_atom": 25, "magnetic_order": "antiferromagnetic"}, "notes_on_the_results": {"notes": ["The remaining notes are on the crystal's structure and ground state.", "The crystal lies 25 meV per atom above another structure of this formula, one from the Materials Project in space group P2_1/c.", "The lowest calculated mixture of competing phases rests on the fitted energy of Fe, with which that metal's compounds are usually off by 0.1 eV for each of its atoms, and seldom by over 0.3. Alloys and other metal-rich compounds of Fe are left out in r²SCAN+U, and one of them might lower the mixture.", "The electrons with a U may settle in several states, and this is the lowest that a search found in this cell."]}, "run_times": {"this_property": ["Our DFT code, r²SCAN+U single point with density of states, 2 runs (20 atoms, 108 k-points, 1,008-point k-mesh for the density of states, spin-polarised): 2.9 to 11 min each on 16 vCPUs (AMD EPYC).", "Of these, the runs added for the analysis of the shells (methods run: r²SCAN+U) used 2.8 vCPU-hours.", "Of these, the runs added for the analysis of the band edges (methods run: r²SCAN+U) used 46 vCPU-minutes.", "A calculation may also rest on runs that weren't added for it."]}}